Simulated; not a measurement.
{"material": "Ga0.75Sc0.25N with B on 4.17% of the cation sites, stress-free", "series": ["Wurtzites with 2 B on cation sites, in a cell of 48 formula units, stress-free: the host changes", "Ga0.75Sc0.25N with n B on cation sites, in a cell of 48 formula units, stress-free: the number n changes", "Ga0.75Sc0.25N with 2 X on cation sites, in a cell of 48 formula units, stress-free: the element X changes"], "method": "Plane-wave PAW DFT in our DFT code, with static nuclei, in a neutral periodic cell of 48 formula units, Ga34Sc12B2N48. Structures were searched with the learned potential PET-MAD, which also proposed the steps, and relaxed on r²SCAN+rVV10's forces at the k-point (¼, ¼, ¼). Values in r²SCAN, PBEsol and LDA are each relaxed again in that functional, on its own lattice, and HSE06's are single points on the r²SCAN+rVV10 structures. Energies, gaps and charges are taken on four k-points that include Γ, after a search for lower electronic states, which also tries spin in the main method, and in the others if the gap is narrow. A gap is between the last filled and the first empty level there, a defect's included. The smooth cutoff is centred at 570 eV, or 510 eV in HSE06. The cell's size and c/a are free, and it keeps its hexagonal shape. The cations are in one fixed quasi-random arrangement. Coordinations are Hoppe's effective ones, with their weighted bond lengths. The dopants' and vacancies' sites aren't searched again in the reversed state, so it can differ in energy. Uniform reversal is a climbing elastic band on which the columns of atoms along c are held in step. The atoms are otherwise free. A barrier is its top over the starting state. That top wasn't tested for a second unstable direction, so a lower way may lie beside it. The polarisation is half the charge that a reversal moves along c, by Berry phases. Those phases, and the images' and the reversed state's energies, are at (¼, ¼, ¼). The steepest slope is the field along c at which the band's own path would run downhill throughout. Nothing is relaxed in a field, so it only estimates the intrinsic coercive field. Real films switch by nuclei and moving walls, at lower fields. The free path holds no atoms, and its barrier depends on the cell's size. It was searched with PET-MAD, on which its way between the saddles rests. The other methods have only the saddle that is highest in the main one.", "known_errors": ["The checks against measurements give mean differences, for r²SCAN+rVV10 unless another method is named. Our marks were set beforehand. A value's is in brackets, and changes between compositions or stresses have to be within 50% of their size, with 80% going the right way.", "The polarisation, against the remanent one of AlScN, AlBN, AlYN, AlGdN, GaScN and ZnMgO films: 7% off on 15 values (mark 10%); the changes are 37% off; 6 of 6 go the right way. This met our marks.", "The steepest slope of a uniform reversal's energy against its polarisation, in stress-free cells, against alloy films' coercive fields: 4.0 times as large on 9 values (mark 50%). This missed our marks. In clamped AlScN it's 6 times. Films switch by nuclei and moving walls.", "That slope's relative changes, against those of coercive fields: the changes are 39% off; 12 of 14 go the right way. This met our marks.", "Barriers have no measured values. Other dopants weren't checked, nor the effects of vacancies.", "VASP's r²SCAN+rVV10 differs by 1% on 6 barriers (of 228 meV per formula unit on average).", "In undoped crystals, on 24 barriers (of 409 meV per formula unit on average), the differences from the RPA are 3% for r²SCAN+rVV10, 4% for r²SCAN, 8% for PBEsol, 4% for LDA and 2% for HSE06.", "The free path is searched twice, the second time harder, and the lower sound one is kept. ", "Our DFT code warns that the Berry phases' mesh is coarse, but 2×2×4 k-points changed 7 polarisations by 0.2% at most.", "Another quasi-random arrangement of the dopants changed 12 uniform barriers by 4% on average, and 19 meV per formula unit at most."], "starting_state": {"r²SCAN+rVV10": {"a_A": 3.243, "c_A": 5.144, "c_over_a": 1.586, "mean_u": 0.3845, "least_and_most_buckling_of_a_column_A": [0.45, 0.77], "volume_per_cation_site_A3": 23.43, "by_element": {"Ga": {"coordination": 4.0, "bond_A": 1.953, "bader_charge_e": 1.64}, "Sc": {"coordination": 4.0, "bond_A": 2.071, "bader_charge_e": 1.89}, "B": {"coordination": 3.9, "bond_A": 1.659, "bader_charge_e": 2.18}, "N": {"coordination": 3.7, "bond_A": 1.946, "bader_charge_e": -1.73}}}, "gap_eV": {"r²SCAN+rVV10": 2.88, "HSE06": 3.71}}, "uniform_reversal": {"by the layered hexagonal structure": {"motion": "Each buckled layer flattens, and buckles the other way.", "barrier_meV_per_formula_unit": {"r²SCAN+rVV10": 252.6, "r²SCAN": 259.1, "PBEsol": 238.8, "LDA": 244.9, "HSE06": 257.1}, "polarisation_uC_per_cm2": {"r²SCAN+rVV10": 122.0, "r²SCAN": 121.9, "PBEsol": 122.2, "LDA": 124.3}, "steepest_slope_as_a_field_there_and_back_MV_per_cm": {"r²SCAN+rVV10": [22.6, 22.9], "r²SCAN": [22.8, 23.0], "PBEsol": [21.7, 21.8], "LDA": [22.5, 22.7]}, "reversed_state's_energy_meV_per_formula_unit": {"r²SCAN+rVV10": -0.3, "r²SCAN": -0.2, "PBEsol": -0.6, "LDA": -0.7}, "r²SCAN+rVV10": {"anions'_mean_travel_against_the_cations_A": 1.187, "effective_charge_of_an_anion_over_that_travel_e": -3.01, "images": {"charge_switched_uC_per_cm2": [0.0, 6.5, 16.6, 32.9, 57.1, 87.8, 122.7, 156.3, 186.5, 210.6, 227.0, 237.4, 244.0], "energy_meV_per_formula_unit": [0.0, 11.0, 43.1, 96.3, 166.0, 227.6, 252.5, 228.8, 167.9, 97.9, 43.5, 10.7, -0.3], "largest_force_left_eV_per_A": 0.03}}, "top": {"r²SCAN+rVV10": {"a_A": 3.362, "c_A": 4.677, "c_over_a": 1.391, "mean_u": 0.5006, "least_and_most_buckling_of_a_column_A": [-0.01, 0.01], "volume_per_cation_site_A3": 22.89, "by_element": {"Ga": {"coordination": 3.6, "bond_A": 1.956, "bader_charge_e": 1.67}, "Sc": {"coordination": 4.5, "bond_A": 2.114, "bader_charge_e": 1.9}, "B": {"coordination": 3.0, "bond_A": 1.53, "bader_charge_e": 2.25}, "N": {"coordination": 3.4, "bond_A": 1.933, "bader_charge_e": -1.75}}}, "gap_eV": {"r²SCAN+rVV10": 2.01, "HSE06": 2.81}}}}, "lowest_free_path_found": {"search": "PET-MAD relaxed 10 paths, towards 1 reversed state. The one that was kept, by its r²SCAN+rVV10 top, began as the route by the layered hexagonal structure, taken by single columns. It has 19 high summits in PET-MAD, of which r²SCAN+rVV10 refined 1.", "barrier_meV_per_formula_unit": {"r²SCAN+rVV10": 87.3, "r²SCAN": 83.3, "PBEsol": 80.9, "LDA": 85.9, "HSE06": 80.5}, "r²SCAN+rVV10": {"barrier_eV_per_cell": 4.19, "barrier_over_the_lowest_uniform_one": 0.35, "columns_at_the_top": {"under a fifth of the way": 7, "on their way": 2, "over four fifths of the way": 15}}, "top": {"r²SCAN+rVV10": {"a_A": 3.267, "c_A": 5.153, "c_over_a": 1.578, "mean_u": 0.537, "least_and_most_buckling_of_a_column_A": [-0.72, 0.79], "volume_per_cation_site_A3": 23.81, "by_element": {"Ga": {"coordination": 3.9, "bond_A": 1.949, "bader_charge_e": 1.65}, "Sc": {"coordination": 3.9, "bond_A": 2.07, "bader_charge_e": 1.89}, "B": {"coordination": 3.9, "bond_A": 1.645, "bader_charge_e": 2.2}, "N": {"coordination": 3.6, "bond_A": 1.941, "bader_charge_e": -1.73}}}, "gap_eV": {"r²SCAN+rVV10": 2.62, "HSE06": 3.43}}}, "changes": {"from": "GaN with Sc on 25% of the cation sites, stress-free", "the barrier to uniform reversal by the layered hexagonal structure, in meV per formula unit": {"r²SCAN+rVV10": -15.6, "r²SCAN": -19.7, "PBEsol": -9.5, "LDA": -7.2, "HSE06": -19.0, "methods_agree_on_the_sign": "yes"}, "the barrier on the lowest free path found, in meV per formula unit": {"r²SCAN+rVV10": -8.1, "r²SCAN": -7.4, "PBEsol": -7.8, "LDA": -8.5, "HSE06": -7.6, "methods_agree_on_the_sign": "yes"}, "the polarisation that reverses by the layered hexagonal structure, in μC/cm²": {"r²SCAN+rVV10": 0.6, "r²SCAN": 0.8, "PBEsol": 0.7, "LDA": 0.6, "methods_agree_on_the_sign": "yes"}}, "r²SCAN+rVV10_structure_at_the_top_by_the_layered_hexagonal_structure": {"cell_A": [[10.087, 0.0, 0.0], [0.0, 11.647, 0.0], [0.0, 0.0, 9.353]], "fractional_positions": {"Ga": "0.9965 0.0064 0.9709; 0.1593 0.2547 0.9678; 0.0002 0.1647 0.2231; 0.1596 0.4258 0.2244; 0.9952 0.0004 0.4709; 0.1582 0.2506 0.4720; 0.9872 0.1787 0.7181; 0.1454 0.4163 0.7144; 0.9938 0.4984 0.9695; 0.1565 0.9114 0.2196; 0.9899 0.5027 0.4707; 0.1572 0.7485 0.4804; 0.9898 0.6598 0.7215; 0.1588 0.9198 0.7225; 0.3268 0.1690 0.2195; 0.4968 0.4105 0.2241; 0.5054 0.2469 0.4768; 0.3299 0.4987 0.9662; 0.5055 0.7413 0.9712; 0.5028 0.9189 0.2188; 0.5074 0.7490 0.4705; 0.5091 0.9126 0.7229; 0.8374 0.2568 0.9816; 0.6703 0.1614 0.2169; 0.6730 0.9989 0.4709; 0.8319 0.2528 0.4610; 0.6788 0.1760 0.7280; 0.6733 0.5000 0.9784; 0.8377 0.7451 0.9638; 0.8453 0.9079 0.2215; 0.6737 0.4955 0.4638; 0.8407 0.7478 0.4774; 0.6823 0.6590 0.7180; 0.8355 0.9183 0.7194", "Sc": "0.1524 0.7476 0.9637; 0.3301 0.9965 0.9715; 0.5026 0.2536 0.9732; 0.3334 0.9954 0.4697; 0.3281 0.1698 0.7205; 0.5144 0.4202 0.7196; 0.3274 0.6673 0.2225; 0.3272 0.4934 0.4731; 0.3336 0.6700 0.7191; 0.6753 0.9951 0.9715; 0.8405 0.4233 0.2222; 0.6782 0.6684 0.2245", "B": "0.0064 0.6743 0.2197; 0.8382 0.4179 0.7194", "N": "0.0008 0.0030 0.2225; 0.1607 0.2532 0.2220; 0.9944 0.1654 0.4783; 0.1466 0.4133 0.4596; 0.9948 0.0077 0.7201; 0.1521 0.2557 0.7187; 0.9959 0.1709 0.9638; 0.1614 0.4203 0.9799; 0.0078 0.5424 0.2226; 0.1348 0.7411 0.2154; 0.0002 0.6615 0.5085; 0.1540 0.9110 0.4660; 0.9694 0.4807 0.7185; 0.1582 0.7566 0.7276; 0.9867 0.6541 0.9356; 0.1533 0.9213 0.9763; 0.3309 0.9989 0.2224; 0.4996 0.2444 0.2187; 0.3316 0.1754 0.4759; 0.5115 0.4119 0.4819; 0.3335 0.9902 0.7198; 0.5099 0.2473 0.7309; 0.3216 0.1725 0.9649; 0.5018 0.4290 0.9611; 0.3344 0.4908 0.2292; 0.5022 0.7578 0.2247; 0.3306 0.6747 0.4696; 0.5131 0.9130 0.4779; 0.3158 0.4928 0.7105; 0.5187 0.7439 0.7175; 0.3366 0.6632 0.9717; 0.5028 0.9031 0.9646; 0.6715 0.9952 0.2186; 0.8350 0.2415 0.2253; 0.6696 0.1643 0.4735; 0.8343 0.4159 0.4479; 0.6747 0.0058 0.7247; 0.8315 0.2831 0.7181; 0.6808 0.1710 0.9720; 0.8353 0.4172 0.9955; 0.6543 0.4951 0.2206; 0.8745 0.7369 0.2263; 0.6734 0.6620 0.4669; 0.8343 0.9131 0.4603; 0.7103 0.4896 0.7223; 0.8315 0.7565 0.7160; 0.6734 0.6645 0.9763; 0.8467 0.9062 0.9813"}}, "run_times": ["one route's r²SCAN+rVV10 relaxations and elastic bands in our DFT code, with starts and steps from PET-MAD (96 atoms): 746 s on 8 vCPUs (AMD EPYC).", "a search for paths with PET-MAD, and its r²SCAN+rVV10 saddles in our DFT code, 2 runs (96 atoms): 2,069 to 5,383 s each on 16 vCPUs (AMD EPYC).", "r²SCAN+rVV10 single points in our DFT code, with a search for lower electronic states and Bader charges (96 atoms): 1,151 s on 16 vCPUs (Intel Xeon).", "the phases, bands and saddle relaxed again in r²SCAN, in our DFT code, with steps from PET-MAD (96 atoms): 702 s on 8 vCPUs (AMD EPYC).", "r²SCAN single points in our DFT code, with a search for lower electronic states (96 atoms): 264 s on 16 vCPUs (AMD EPYC).", "the phases, bands and saddle relaxed again in PBEsol, in our DFT code, with steps from PET-MAD (96 atoms): 521 s on 8 vCPUs (AMD EPYC).", "PBEsol single points in our DFT code, with a search for lower electronic states (96 atoms): 56 s on 16 vCPUs (AMD EPYC).", "the phases, bands and saddle relaxed again in LDA, in our DFT code, with steps from PET-MAD (96 atoms): 574 s on 8 vCPUs (AMD EPYC).", "LDA single points in our DFT code, with a search for lower electronic states (96 atoms): 57 s on 16 vCPUs (AMD EPYC).", "HSE06 single points in our DFT code, with a search for lower electronic states (96 atoms): 56 s on one H200.", "r²SCAN+rVV10 single points in our DFT code, with a search for lower electronic states and Berry phases (96 atoms): 467 s on 16 vCPUs (AMD EPYC).", "r²SCAN single points in our DFT code, with a search for lower electronic states and Berry phases (96 atoms): 342 s on 16 vCPUs (AMD EPYC).", "PBEsol single points in our DFT code, with a search for lower electronic states and Berry phases (96 atoms): 95 s on 16 vCPUs (AMD EPYC).", "LDA single points in our DFT code, with a search for lower electronic states and Berry phases (96 atoms): 98 s on 16 vCPUs (AMD EPYC)."]}